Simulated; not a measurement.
{"formula": "Ba5V5O14", "space_group": "C2/m", "property": "Bader charges", "method": {"name": "r²SCAN+U (U = 1 eV on V), with Bader's analysis of the density", "program": "our DFT code", "known_error": "In our tests on over 100 crystals, our DFT code's and VASP's mean charges of an element differed by 0.01 e in the median, and by about 0.3 e at most, in perchlorates, where our DFT code's match a calculation with all the electrons."}, "notes": ["Sites are numbered by element in the order of the structure's list, and are given only where an element's atoms differ by 0.05 e or more.", "A Bader charge is not an oxidation state: in a salt it's usually smaller, and in an alloy it also counts how the atoms share the space.", "Our own script averages the atoms' charges, and gives any maximum of the density on a bond between two like atoms of a non-metal or metalloid to those atoms.", "The remaining notes are on the crystal's structure and ground state.", "In our tests on oxides, the gap in r²SCAN with a U missed measured ones by 0.5 eV on average, and was about as often too wide as too narrow.", "r²SCAN+U can choose the wrong magnetic order, or give one to a crystal that really has none.", "With a U, an order of the d orbitals can distort a crystal far more than it really does."], "caution": "The crystal's structure or ground state is in some doubt; see the notes after the results.", "values": {"mean_charges_e": {"Ba": 1.59, "V": 1.96, "O": -1.27}, "charges_of_unlike_sites_e": {"Ba1": 1.64, "Ba2": 1.58, "Ba3": 1.58, "V1": 2.05, "V2": 1.71, "V3": 2.18, "O1": -1.35, "O2": -1.25, "O3": -1.13, "O4": -1.34, "O5": -1.25}, "mean_basin_volumes_Å3": {"Ba": 22.7, "V": 7.9, "O": 14.1}}, "structure": {"cell": {"a": 10.06, "b": 5.773, "c": 12.056, "beta": 90.17}, "sites": [["Ba", "2a", 0, 0, 0], ["Ba", "4i", 0.3331, 0, 0.5701], ["Ba", "4i", 0.3337, 0, 0.2395], ["V", "2c", 0, 0, 0.5], ["V", "4i", 0.0019, 0, 0.2873], ["V", "4i", 0.3324, 0, 0.8689], ["O", "4i", 0.1545, 0, 0.3963], ["O", "4i", 0.1696, 0, 0.816], ["O", "4i", 0.3332, 0, 0.009], ["O", "8j", 0.0761, 0.2268, 0.6016], ["O", "8j", 0.0861, 0.2554, 0.1839]], "relaxed_in": "r²SCAN+U (U = 1 eV on V)", "starting_structure": "a calculated one from the Materials Project"}, "ground_state": {"method": "r²SCAN+U", "program": "our DFT code", "energy_above_hull_meV_per_atom": 3, "magnetic_order": "ferromagnetic", "kind_of_order_is_decided_in_this_method": false}, "notes_on_the_results": {"notes": ["The remaining notes are on the crystal's structure and ground state.", "The crystal's structure is within 0.1 Å of space group P-3m1.", "The crystal's relaxation began in space group P-3m1 with 24 atoms in the primitive cell, and didn't keep that symmetry.", "The lowest calculated mixture of competing phases rests on the fitted energy of V, with which that metal's compounds are usually off by 0.1 eV for each of its atoms, and seldom by over 0.3. Alloys and other metal-rich compounds of V are left out in r²SCAN+U, and one of them might lower the mixture.", "The magnetic order is undecided, since the lowest states are too close to rank with confidence."]}, "run_times": {"this_property": ["Our DFT code, r²SCAN+U single point with Bader charges (24 atoms, 120 k-points, spin-polarised): 35 s on 16 vCPUs (AMD EPYC)."]}}